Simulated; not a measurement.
{"formula": "NaH2AsO4·H2O", "space_group": "P2_1/m", "property": "relaxed structure and formation energy", "method": {"name": "r²SCAN+rVV10", "program": "dft", "known_error": "On layered crystals in our tests, it missed measured formation enthalpies by 0.08 eV per atom and volumes by 1.9% on average. Its competing phases and elements may have used one too. Put on one zero, their energies agreed within 0.13 meV per atom in nine of ten, but about one magnetic run in fifty ended in another state."}, "notes": ["The hull is built from a list of measured and predicted phases of these elements, in the same method. Most of those were relaxed by a learned potential and then loosely by DFT, which in a few left the potential's cell as it was.", "The formation energy leaves out zero-point energy, which matters with so much hydrogen.", "A label such as H1 counts that element's sites, in the structure's order.", "The gap in r²SCAN+rVV10 is typically 20 to 30% too narrow, by our tests."], "structure": {"cell": {"a": 5.353, "b": 7.06, "c": 5.844, "beta": 92.54}, "sites": [["Na", "2a", 0, 0, 0], ["H", "2e", 0.3256, 0.25, 0.7946], ["H", "2e", 0.4542, 0.25, 0.0387], ["H", "4f", 0.2526, 0.059, 0.415], ["As", "2e", 0.6882, 0.25, 0.4775], ["O", "2e", 0.2905, 0.25, 0.9581], ["O", "2e", 0.3746, 0.25, 0.5013], ["O", "2e", 0.7728, 0.25, 0.2097], ["O", "4f", 0.1926, 0.5682, 0.3542]], "relaxed_in": "r²SCAN+rVV10", "before_relaxation": {"source": "a measured one, of the deuterated compound, from the Crystallography Open Database", "space_group": "P2_1/m", "cell": {"a": 5.619, "b": 7.123, "c": 5.865, "beta": 92.58}, "sites": [["Na", "2a", 0, 0, 0], ["H", "2e", 0.325, 0.25, 0.831], ["H", "2e", 0.455, 0.25, 0.048], ["H", "4f", 0.264, 0.034, 0.41], ["As", "2e", 0.6899, 0.25, 0.4757], ["O", "2e", 0.2833, 0.25, 0.9513], ["O", "2e", 0.3906, 0.25, 0.4931], ["O", "2e", 0.7768, 0.25, 0.2112], ["O", "4f", 0.198, 0.5684, 0.3573]]}}, "values": {"formation_energy_eV_per_atom": -1.357, "energy_above_hull_meV_per_atom": 0, "cohesive_energy_eV_per_atom": 3.88, "band_gap_eV": 4.79, "gap_is_direct": false, "least_direct_gap_eV": 4.85, "density_g_per_cm3": 2.74, "volume_Å3_per_atom": 10.03, "magnetic_order": "none", "dimensions_of_bonding": 2, "is_polar": false, "nearest_neighbours_Å": {"H–O": 0.98, "As–O": 1.65, "Na–O": 2.32}, "neighbours": {"Na": "6 O (2 at 2.32, 2 at 2.37 and 2 at 2.50 Å) [NaO₆ octahedron, angles 82 to 98°]", "H1 and H3": "1 O at 0.98 to 1.01 Å, facing 1 O at 1.57 to 1.75 Å (O–H···O 174 to 178°)", "H2": "1 O at 0.98 Å, facing 1 O at 1.94 Å (O–H···O 178°)", "As": "4 O (1 at 1.65, 1 at 1.69 and 2 at 1.72 Å) [AsO₄ tetrahedron, angles 96 to 116°]", "O1": "2 H at 0.98 Å (105° apart) and 2 Na at 2.37 Å (Na–O–Na 96°)", "O2": "2 H at 1.57 Å (bonded to other atoms) and 1 As at 1.69 Å", "O3": "1 As at 1.65 Å and 2 Na at 2.50 Å", "O4": "1 H at 1.01 Å, 1 As at 1.72 Å and 1 Na at 2.32 Å"}, "shortest_distances_of_other_pairs_Å": {"Na–Na": 3.53}, "lowest_mixture_of_other_formulas": [{"formula": "NaH2AsO4", "space_group": "P2_1/c", "share_of_atoms": 0.727, "formation_energy_eV_per_atom": -1.461, "structure_is_from": "OQMD"}, {"formula": "H2O", "space_group": "R-3", "share_of_atoms": 0.273, "formation_energy_eV_per_atom": -1.067, "structure_is_from": "the Materials Project"}], "energy_above_that_mixture_meV_per_atom": -4}, "measured": ["Measured at an unlisted temperature: a = 5.619 Å, b = 7.123 Å, c = 5.865 Å and β = 92.58° (Rendle and Trotter, Acta Crystallographica B 33, 2684, 1977; COD 2106423). That crystal had deuterium in place of hydrogen. The relaxed volume is 5.9% smaller. In the measured cell, the relaxed fractional coordinates put every atom but H within 0.11 Å of its measured place, and every H within 0.22 Å. A measured place of H is often rough, above all where it was found with X-rays, which hardly see H and put it too near the atom that it is bonded to.", "Measured on NaH2AsO4(H2O) (phase not stated): density 2.5 g/cm³.", "Measured on NaH2AsO4(H2O) (phase not stated): density 2530 kg/m³ (298 K).", "Measured: volume 10.66 Å³/atom (diffraction)."], "notes_on_the_results": {"notes": ["DFT reaches this structure both by itself and after a learned potential has taken the relaxation's first steps. No distortion of lower symmetry was looked for, except any that an order of spins or orbitals brings, so the crystal may be unstable against one.", "Its volume ends 6% smaller than in the measured structure from which it began. The calculation leaves out thermal and zero-point expansion.", "Through its 6 O, Na shares edges with 2 Na, and corners with 4 As. Through its 4 O, As shares corners with 4 Na.", "The strongest bonds, judged by their lengths, form layers, and the shortest contact between those is H–O at 1.57 Å. Between atoms other than H it is O–O at 2.58 Å.", "The formation energy is relative to bcc Na, H₂ molecules, grey As and O₂ molecules.", "Another structure of this formula, one from the Materials Project in space group P2_12_12_1, lies 2 meV per atom below the crystal, which counts as a tie, and its volume is about 2% smaller.", "No moments survive from a start with parallel spins.", "The band gap is indirect, from a point near k = (0.4, 0.01, 0.34) to Γ. The least direct gap lies at Γ. Here k is in the reciprocal axes of the conventional cell."]}, "run_times": {"relaxation_and_ground_state": ["r²SCAN+rVV10 single point, 2 runs (22 atoms, spin-polarised): 6 s (48 k-points) and 7 s (36 k-points) on 16 vCPUs (AMD EPYC).", "r²SCAN+rVV10 relaxation, 4 runs (22 atoms): from 9 s (36 k-points, 6 steps) to 14 s (48 k-points, 11 steps) on 16 vCPUs (AMD EPYC), summing to 46 s.", "r²SCAN+rVV10 single point with band energies, 3 runs (22 atoms, 48 k-points): from 6 s (bands at 28 k-points) to 9 s (bands at 103 k-points) on 16 vCPUs (AMD EPYC), summing to 21 s.", "Together these used 21 vCPU-minutes."]}}